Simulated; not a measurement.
{"formula": "Ca3MnN3", "space_group": "Cmcm", "property": "quasiparticle band gap", "method": {"name": "G₀W₀ from r²SCAN, without phonons or spin–orbit coupling, but for the values that name the coupling", "program": "VASP 6.6.1", "known_error": "In our tests on 16 magnetic insulators of 3d metals, G₀W₀ from r²SCAN missed the measured gap, mostly an optical one, by 0.35 eV on average and by 1.1 at worst, and was usually too narrow."}, "notes": ["VASP gives the quasiparticle levels, in the ground state's magnetic order, and our own scripts extrapolate them in k-points and basis and interpolate them between k-points.", "Coordinates of k are in the reciprocal axes of the conventional cell.", "The remaining notes are on the crystal's structure and ground state.", "r²SCAN can choose the wrong magnetic order, or give one to a crystal that really has none."], "values": {"band_gap_eV": 1.12, "gap_type": "indirect", "valence_top_at": "near k = (0.53, 0, 0)", "conduction_bottom_at": "zone-boundary point k = (0.5, 0.5, 0.5)", "least_direct_gap_eV": 1.43, "least_direct_gap_at": "near k = (0.5, 0, 0)", "numerical_error_eV": 0.1, "band_gap_with_spin_orbit_eV": 1.11, "band_gap_in_r²SCAN_eV": 0.47, "quasiparticle_weight_at_valence_top": 0.69, "quasiparticle_weight_at_conduction_bottom": 0.72}, "structure": {"cell": {"a": 8.338, "b": 10.185, "c": 5.011}, "sites": [["Ca", "4c", 0, 0.1078, 0.25], ["Ca", "8g", 0.2124, 0.384, 0.25], ["Mn", "4c", 0, 0.6995, 0.25], ["N", "4c", 0, 0.8745, 0.25], ["N", "8g", 0.1921, 0.6255, 0.25]], "relaxed_in": "r²SCAN", "starting_structure": "a calculated one from the Materials Project"}, "ground_state": {"method": "r²SCAN", "program": "our DFT code", "energy_above_hull_meV_per_atom": 0, "band_gap_eV": 0.45, "magnetic_order": "antiferromagnetic"}, "notes_on_the_results": {"notes": ["By their charge within the atoms' spheres, at the nearest k-points that were calculated, the states at the top are 40% Mn d and 32% N p, and those at the bottom 23% Mn d, 19% Ca d and 11% N p. In these runs r²SCAN's own gap is 0.47 eV. The electrons' permittivity ε∞, in the RPA on r²SCAN's orbitals, is 6.2 on the finest mesh, and 7.0 on the one before. The quasiparticles' weights Z are 0.69 at the top and 0.72 at the bottom.", "Convergence: meshes of 2, 16 and 27 k-points, with the screening and the empty bands cut off at 100 eV, put the two edge states 1.01 eV apart. Extrapolating the mesh changes that by +0.02 eV, and extrapolating the basis by +0.08 eV. These steps are numerical, and only their sum is G₀W₀'s gap. The basis's effect was found on a coarse mesh, with cutoffs of up to 380 eV, and carried to these states by a fit on their orbitals. The gap's numerical error is about ±0.10 eV, mostly from the k-mesh.", "With spin–orbit coupling and the spins along c, the gap is 1.11 eV. The shifts are those of like states in PBEsol+U, at the edges' k-points and others near them in energy. They are found in a fixed potential, so any reordering of the d orbitals is left out. Self-consistent r²SCAN+U was tried first, but didn't finish, or didn't reach this state or find its like levels."]}, "run_times": {"this_property": ["Our DFT code, r²SCAN single point with band energies (14 atoms, 192 k-points, bands at 7 k-points, spin-polarised): 17 s on 16 vCPUs (AMD EPYC)."]}}